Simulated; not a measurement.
{"formula": "Hf2Zr3Co2", "space_group": "C2/m", "property": "orbital make-up of the electronic states", "method": {"name": "r²SCAN, with Löwdin's projections of the states", "program": "our DFT code", "known_error": "In our tests on 61 crystals, our DFT code and VASP agreed within 0.05 eV on a centre and 1 point on a share nine times in ten, but another choice of orbitals often changes a share by 10 to 60% of itself, and typically moves a centre by 0.1 eV, or by 0.3 for an early metal's d and 0.7 for a metal's p."}, "notes": ["Our DFT code projects the states on free atoms' orbitals, made orthogonal by Löwdin's method, and our own script averages over energy, so counts and shares are approximate.", "A shell's centre is the mean energy of the middle 80% of its filled states, over all its element's atoms, and its marks are the means around their 10% and 90% points. Its count includes its share of the bonds, so a formally empty shell has one too.", "Energies are from the Fermi level, and states are counted down to −12 eV, or −17 for Hf 5d and Zr 4d. A shell may have gaps between its marks, so its centre is a mean and needn't be a level. Weight in a distant band can pull a mark far out, and the centre too.", "Densities of states are of both spins, and are converged to about 5%, except beside narrow peaks and in dips. Those at the Fermi level are averaged over about 0.1 eV, so beside a steep edge they take in its tail.", "The rest of the states lies in shells that aren't named, such as most elements' outer s, or in no orbital, as between the atoms. Most metals' empty p shells aren't projected on, so their neighbours' counts and shares take in part of that weight.", "These states are calculated without spin–orbit coupling, which would split Hf 5d.", "The remaining notes are on the crystal's structure and ground state.", "r²SCAN puts the magnetic metals Cr, Fe and Co too low in energy beside many of their compounds, so one that has been made can seem unstable, most of all where that element is among its competing phases.", "r²SCAN can give a metal moments that are too large, or that the real one lacks, and can choose the wrong order."], "caution": "The crystal's structure or ground state is in some doubt; see the notes after the results.", "values": {"filled_shells": {"Hf 5d": {"electrons_per_atom": 3.0, "centre_eV": -1.69, "lower_mark_eV": -3.5, "upper_mark_eV": -0.2}, "Zr 4d": {"electrons_per_atom": 3.1, "centre_eV": -1.86, "lower_mark_eV": -3.6, "upper_mark_eV": -0.4}, "Co 3d": {"electrons_per_atom": 7.8, "centre_eV": -2.26, "lower_mark_eV": -3.3, "upper_mark_eV": -1.2}}, "states_at_the_fermi_level_per_eV_per_atom": 0.97, "mean_states_per_eV_per_atom_in_ranges_from_the_fermi_level": {"−1.5 to 0 eV": 1.02, "−0.3 to 0 eV": 1.06, "0 to 0.3 eV": 0.89, "0 to 1.5 eV": 0.99}, "shares_at_the_fermi_level_percent": {"Zr 4d": 35, "Hf 5d": 34, "Co 3d": 16, "the rest": 16}, "states_at_the_fermi_level_per_eV_per_atom_of_its_element": {"Hf 5d": 1.15, "Zr 4d": 0.78, "Co 3d": 0.53}}, "structure": {"cell": {"a": 11.048, "b": 3.222, "c": 8.283, "beta": 114.09}, "sites": [["Hf", "4i", 0.3371, 0, 0.1801], ["Zr", "2a", 0, 0, 0], ["Zr", "4i", 0.1115, 0, 0.4378], ["Co", "4i", 0.3303, 0, 0.7679]], "relaxed_in": "r²SCAN", "starting_structure": "a calculated one from the Alexandria database"}, "ground_state": {"method": "r²SCAN", "program": "our DFT code", "energy_above_hull_meV_per_atom": 89, "magnetic_order": "antiferromagnetic", "kind_of_order_is_decided_in_this_method": false}, "notes_on_the_results": {"notes": ["Within 1.5 eV of the Fermi level the density of states, per eV and atom and averaged over about 0.1 eV, is highest (1.30) at −1.45 eV. Within 1.5 eV of the Fermi level it is lowest (0.82) at +0.30 eV.", "The remaining notes are on the crystal's structure and ground state.", "The magnetic order is undecided, since the lowest states are too close to rank with confidence."]}, "run_times": {"this_property": ["Our DFT code, r²SCAN single point with density of states (14 atoms, 12×12×12 k-mesh, 21×21×21 k-mesh for the density of states, spin-polarised): 91 min on 16 vCPUs (AMD EPYC)."]}}